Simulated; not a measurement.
{"formula": "Sr2Pt4In3Ge", "space_group": "P-4m2", "property": "Bader charges", "method": {"name": "r²SCAN, with Bader's analysis of the density", "program": "our DFT code", "known_error": "In our tests on over 100 crystals, our DFT code's and VASP's mean charges of an element differed by 0.01 e in the median, and by about 0.3 e at most, in perchlorates, where our DFT code's match a calculation with all the electrons."}, "notes": ["Sites are numbered by element in the order of the structure's list, and are given only where an element's atoms differ by 0.05 e or more.", "A Bader charge is not an oxidation state: in a salt it's usually smaller, and in an alloy it also counts how the atoms share the space.", "Our own script averages the atoms' charges, and gives any maximum of the density on a bond between two like atoms of a non-metal or metalloid to those atoms.", "Electrons between the atoms, as in an electride, count as an atom's unless the density has a maximum there.", "The values leave out spin–orbit coupling."], "values": {"mean_charges_e": {"Sr": 1.46, "Pt": -1.2, "In": 0.57, "Ge": 0.16}, "charges_of_unlike_sites_e": {"Pt1": -1.08, "Pt2": -1.09, "Pt3": -1.32}, "mean_basin_volumes_Å3": {"Sr": 19.2, "Pt": 27.5, "In": 19.4, "Ge": 19.6}}, "structure": {"cell": {"a": 4.715, "c": 10.177}, "sites": [["Sr", "2g", 0, 0.5, 0.2431], ["Pt", "1a", 0, 0, 0], ["Pt", "1b", 0.5, 0.5, 0], ["Pt", "2g", 0, 0.5, 0.6132], ["In", "1c", 0.5, 0.5, 0.5], ["In", "2g", 0, 0.5, 0.8739], ["Ge", "1d", 0, 0, 0.5]], "relaxed_in": "r²SCAN", "starting_structure": "a calculated one from the Alexandria database"}, "ground_state": {"method": "r²SCAN", "program": "our DFT code", "energy_above_hull_meV_per_atom": 67, "magnetic_order": "none"}, "run_times": {"this_property": ["Our DFT code, r²SCAN single point with Bader charges (10 atoms, 384 k-points): 45 s on 4 vCPUs (AMD EPYC)."]}}